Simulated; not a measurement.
{"formula": "PbLu2Se4", "space_group": "Pnma", "property": "spin–orbit splittings at the band edges", "method": {"name": "r²SCAN with spin–orbit coupling", "program": "dft", "known_error": "In our tests on 11 semiconductors with no atom heavier than tellurium, r²SCAN's split-off energies were typically 5% under the measured ones (in Carrier and Wei, arXiv:cond-mat/0403409), while its gaps are usually too narrow, and its spin splittings have had only one test against measurement (Sakano et al., arXiv:1205.3005)."}, "notes": ["The bands, and so the gap, were made self-consistent with spin–orbit coupling, with no atom moved.", "The crystal has an inversion, which with time reversal keeps every level twofold, so no band's spins are split.", "Coordinates of k are in the reciprocal axes of the conventional cell.", "The remaining notes are on the crystal's structure and ground state.", "Without spin–orbit coupling, the gap in r²SCAN+rVV10 of a compound of Pb, Bi or Po can be far wider than the real one, as it is in PbTe and Bi₂Te₃.", "With spin–orbit coupling a gap in r²SCAN+rVV10 is usually too narrow, so it needn't be nearer the real one than the gap without."], "caution": "The crystal's structure or ground state is in some doubt; see the notes after the results.", "values": {"r²SCAN_gap_without_the_coupling_eV": 1.97, "r²SCAN_gap_with_the_coupling_eV": 1.63, "valence_top_at": "Γ", "conduction_bottom_at": "near k = (0, 0.4, 0)", "valence_spin_splitting_meV": 0, "valence_spin_splitting_coefficient_α_eV_Å": 0, "conduction_spin_splitting_meV": 0, "conduction_spin_splitting_coefficient_α_eV_Å": 0}, "structure": {"cell": {"a": 12.559, "b": 4.02, "c": 14.563}, "sites": [["Pb", "4c", 0.2536, 0.25, 0.1733], ["Lu", "4c", 0.057, 0.25, 0.3856], ["Lu", "4c", 0.0874, 0.25, 0.9081], ["Se", "4c", 0.0923, 0.25, 0.5729], ["Se", "4c", 0.2979, 0.25, 0.8356], ["Se", "4c", 0.3748, 0.25, 0.5366], ["Se", "4c", 0.4597, 0.25, 0.284]], "relaxed_in": "r²SCAN+rVV10", "starting_structure": "a calculated one from the Materials Project"}, "ground_state": {"method": "r²SCAN+rVV10", "program": "dft", "energy_above_hull_meV_per_atom": 4, "magnetic_order": "none"}, "notes_on_the_results": {"notes": ["Without the coupling, neither edge is a threefold level that lies clear of the other bands, so no split-off energy is given.", "The remaining notes are on the crystal's structure and ground state.", "The ground state's band edges weren't searched for again with spin–orbit coupling, so its gap with that may be too wide."]}, "run_times": {"this_property": ["r²SCAN single point (28 atoms, 12 k-points): 30 s on 4 vCPUs (Intel Xeon).", "r²SCAN single point (28 atoms, 81 k-points): 38 s on 16 vCPUs (Intel Xeon).", "r²SCAN single point with band energies, 2 runs (28 atoms, 12 k-points): 29 s (bands at 15 k-points) and 33 s (bands at 46 k-points) on 16 vCPUs (Intel Xeon).", "r²SCAN single point with band energies (28 atoms, 12 k-points, bands at 7 k-points): 50 s on 4 vCPUs (Intel Xeon).", "r²SCAN+SOC single point with band energies (28 atoms, 12 k-points, with a search for the band edges over many further k-points): 2.9 min on 16 vCPUs (Intel Xeon).", "Together these used 79 vCPU-minutes."]}}